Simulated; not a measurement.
{"formula": "CsGa(SeO4)2", "space_group": "C2/m", "property": "Bader charges", "method": {"name": "r²SCAN, with Bader's analysis of the density", "program": "our DFT code", "known_error": "In our tests on over 100 crystals, our DFT code's and VASP's mean charges of an element differed by 0.01 e in the median, and by about 0.3 e at most, in perchlorates, where our DFT code's match a calculation with all the electrons."}, "notes": ["Sites are numbered by element in the order of the structure's list, and are given only where an element's atoms differ by 0.05 e or more.", "A Bader charge is not an oxidation state: in a salt it's usually smaller, and in an alloy it also counts how the atoms share the space.", "Our own script averages the atoms' charges, and gives any maximum of the density on a bond between two like atoms of a non-metal or metalloid to those atoms.", "The remaining notes are on the crystal's structure and ground state.", "The gap in r²SCAN is typically 20 to 30% too narrow, by our tests."], "values": {"mean_charges_e": {"Cs": 0.93, "Ga": 2.12, "Se": 3.01, "O": -1.13}, "charges_of_unlike_sites_e": {"O1": -1.13, "O2": -1.1, "O3": -1.15}, "mean_basin_volumes_Å3": {"Cs": 36.2, "Ga": 6.8, "Se": 8.3, "O": 15.8}}, "structure": {"cell": {"a": 8.317, "b": 5.388, "c": 8.792, "beta": 96.78}, "sites": [["Cs", "2a", 0, 0, 0], ["Ga", "2c", 0, 0, 0.5], ["Se", "4i", 0.3781, 0, 0.6773], ["O", "4i", 0.2352, 0, 0.5307], ["O", "4i", 0.3187, 0, 0.8457], ["O", "8j", -0.0049, 0.2527, 0.6631]], "relaxed_in": "r²SCAN", "starting_structure": "a calculated one from the Open Quantum Materials Database"}, "ground_state": {"method": "r²SCAN", "program": "our DFT code", "energy_above_hull_meV_per_atom": 0, "magnetic_order": "none"}, "notes_on_the_results": {"notes": ["The basins leave out 5% of the cell, where the density is under 0.001 electrons per bohr³."]}, "run_times": {"this_property": ["Our DFT code, r²SCAN single point with Bader charges (12 atoms, 243 k-points): 34 s on 4 vCPUs (Intel Xeon)."]}}